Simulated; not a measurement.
{"what": "The passage of one V atom through monolayer 1H-MoSe₂ with a vacancy of one Mo and all its six Se neighbours.", "series": ["Metals through monolayer 1H-MoSe₂ with a vacancy of one Mo and all its six Se neighbours (the metal changes)", "V through openings in monolayer 1H-MoSe₂ (the opening changes)"], "method": "Plane-wave PAW DFT in our DFT code, with a smooth cutoff about 450 eV, Gaussian smearing of 0.01 eV, a dipole correction and a search for lower electronic states at each minimum and top. Structures, and every value that names no other method, are from r²SCAN+rVV10 on Γ alone, at its own lattice constant. The values of HSE06+rVV10, rev-vdW-DF2, RPBE are single points at those structures, and not their own minima or saddles. HSE06's rVV10 has our DFT code's own fitted damping. RPBE has no dispersion. Each value under energies includes the change that r²SCAN+rVV10 gave on a Γ-centred 3×3 k-mesh. The periodic cell is neutral, with one guest, and the sheet free-standing, with no substrate, metal film or field. Energies are static, with no zero-point or thermal terms, and with collinear spin and no spin–orbit coupling.", "search": "The learned potential PET-MAD-S 1.6 proposed the structures: it dropped the atom on up to ten spots of each face (or of one, where they're alike) and put it at 16 random places in the sheet, all within 3.9 Å of the defect's middle, and relaxed 14 ways through, of which 1 had its minima relaxed in DFT. The minima and tops given here were then relaxed in r²SCAN+rVV10, with every atom free and the cell fixed, the tops by a climbing elastic band. The atom was also dropped into the widest channel, and straight over the potential's best landing, in r²SCAN+rVV10 itself. The path is the lowest over all those hops, which may be joined through copies by symmetry. Hops that looked far lower than the highest weren't climbed. No path was tried on which the atom stays behind in place of one of the sheet's, so a lower route may exist.", "lab_check": "The barriers are unchecked, as we found no measured one for a metal's passage through a known opening. Against related measurements, mostly on supported sheets or bulk crystals, r²SCAN+rVV10 missed two of our marks. Taking a top under the free atom's energy plus 0.3 eV as passable, it gave 4 of 5 reported outcomes (3 of them inferred with DFT's help), but not the only one that was blocked, Au at bilayer silica. For K on graphene it gave a binding 46% (0.46 eV) stronger, and a height just over 7% lower, than those on graphite, against marks of 25% and 7%. It met our marks on 6 bond lengths in graphene's holes (1.2% off on average; 4 are EXAFS fits of N-doped carbon powders) and on adatoms' sites and magnetism (5 of 6 right, but not Co's site).", "known_errors": "The search can miss a lower path or minimum. A second one, with other random starts and twice the effort, moved 5 of 58 random cases' barriers by over 0.1 eV: one down by 0.4 eV (53%), and four up by 8 to 14%. Another learned potential led DFT to a barrier over 0.1 eV lower in 2 of 27 (by 4 to 5%), and to such a deeper minimum in 1 of 28 (by 7% of its binding). Cells about twice as large moved 10 barriers by 0.05 eV on average (1.5% of their mean, but 45% of the smallest), and their binding energies by up to 7%, though the cases that depend most on the k-mesh weren't among them. In 4 cases VASP, on the same structures, differed by up to 0.02 eV in the barrier (at most 8%) and up to 0.13 eV in the binding energy (29% of that one).", "definitions": "A minimum counts if the guest has pulled none of the sheet's atoms from its place and lies within 4.7 Å of the defect's axis, or else only where no other was found. A landing is the lowest such one that an atom dropped from that side relaxed into, which can lie within the sheet, or at which the proposed paths stopped at over 2.2 Å from the middle on that side, if the way from there has the same top. A barrier is the path's top over that landing, so it leaves out the energy to get away again afterwards. The binding energy is the free atom's and the empty sheet's, less that of the deepest minimum that counts, which needn't lie on the path. A height is over the sheet's middle plane, as that lies about the atom. The solid metal is bcc V.", "doubts": ["Some of these results are doubtful; see the notes after them."], "empty_sheet": {"cell": "Mo26Se48", "unstrained_lattice_constant_A": 3.304, "faces_are_alike": true, "widest_straight_channel_radius_to_the_nuclei_A": 3.23, "cell_moment_muB": {"r²SCAN+rVV10": 4.0, "HSE06+rVV10": 4.0, "rev-vdW-DF2": 0.01, "RPBE": 4.0}, "highest_filled_and_lowest_empty_level_from_the_upper_vacuum_eV": {"r²SCAN+rVV10": [-5.34, -5.01], "HSE06+rVV10": [-5.64, -4.82]}, "about": "This is the lowest form that was found from starts near the plain cut. One whose atoms have hopped to other sites could be lower.", "largest_move_as_the_opening_relaxed_A": 0.41}, "free_atom_moment_muB": {"r²SCAN+rVV10": 5.0, "HSE06+rVV10": 5.0, "rev-vdW-DF2": 5.0, "RPBE": 5.0}, "outcome": "A trap lies on the path, out of which the atom has to climb about 1.0 eV in r²SCAN+rVV10, more than the barrier from above. A negative barrier means that those single points put the top's structure under the landing's, so that they show no barrier at that structure. In r²SCAN+rVV10 the opening holds the atom 4.2 eV more tightly than the perfect sheet does, not counting the sheet's own gain, so getting away costs more than passing. In its deepest minimum the guest has opened a bond of the sheet, and pushed one Se 2.1 Å from its site. That minimum still counts, as each atom keeps at least half of its bonds.", "energies": {"barrier_from_above_eV": {"r²SCAN+rVV10": 0.04, "HSE06+rVV10": 0.08, "rev-vdW-DF2": -0.06, "RPBE": -0.05}, "top_over_the_free_atom_eV": {"r²SCAN+rVV10": -5.79, "HSE06+rVV10": -5.13, "rev-vdW-DF2": -6.0, "RPBE": -5.57}, "top_over_the_deepest_minimum_eV": {"r²SCAN+rVV10": 0.99, "HSE06+rVV10": 1.13, "rev-vdW-DF2": 1.08, "RPBE": 0.79}, "top_over_the_solid_metal_eV": {"r²SCAN+rVV10": -0.88}, "deepest_minimum_over_an_adatom_on_the_perfect_sheet_eV": {"HSE06+rVV10": -4.66, "rev-vdW-DF2": -4.92}, "top_over_an_adatom_on_the_perfect_sheet_eV": {"r²SCAN+rVV10": -3.82, "HSE06+rVV10": -3.53, "rev-vdW-DF2": -3.84, "RPBE": -4.02}}, "landing_from_above": {"height_A": 0.69, "nearest_neighbours_A": {"Se": [2.47, 2.47, 2.48, 2.79], "Mo": [3.02, 3.02, 3.2, 3.21]}, "guest_hirshfeld_moment_muB": 2.21, "guest_bader_charge_e": 1.21, "sheet_bonds_opened": ["Mo–Se from 2.65 to 4.35 Å", "Mo–Se from 2.65 to 4.09 Å", "Mo–Se from 2.65 to 4.08 Å"], "largest_move_of_a_sheet_atom_A": 1.89, "cell_moment_muB": {"r²SCAN+rVV10": 5.0, "HSE06+rVV10": 5.0, "rev-vdW-DF2": 5.0, "RPBE": 5.0}, "highest_filled_and_lowest_empty_level_from_the_upper_vacuum_eV": {"r²SCAN+rVV10": [-5.28, -4.96], "HSE06+rVV10": [-5.54, -4.84]}}, "deepest_minimum": {"height_A": -0.0, "nearest_neighbours_A": {"Se": [2.51, 2.51, 2.63, 2.63], "Mo": [2.62, 2.63, 3.12, 3.13]}, "guest_hirshfeld_moment_muB": 1.4, "guest_bader_charge_e": 1.14, "sheet_bonds_opened": ["Mo–Se from 2.65 to 4.52 Å", "Mo–Se from 2.65 to 4.53 Å"], "largest_move_of_a_sheet_atom_A": 2.09, "cell_moment_muB": {"r²SCAN+rVV10": 1.0, "HSE06+rVV10": 1.0, "rev-vdW-DF2": 1.0, "RPBE": 1.0}, "highest_filled_and_lowest_empty_level_from_the_upper_vacuum_eV": {"r²SCAN+rVV10": [-5.33, -4.99], "HSE06+rVV10": [-5.64, -4.93]}}, "top_of_the_path": {"height_A": -0.58, "nearest_neighbours_A": {"Se": [2.45, 2.45, 2.46], "Mo": [3.2, 3.2, 3.23, 3.23]}, "guest_hirshfeld_moment_muB": 2.38, "guest_bader_charge_e": 1.17, "sheet_bonds_opened": ["Mo–Se from 2.65 to 3.99 Å", "Mo–Se from 2.65 to 4.51 Å", "Mo–Se from 2.65 to 3.99 Å"], "largest_move_of_a_sheet_atom_A": 2.05, "cell_moment_muB": {"r²SCAN+rVV10": 5.0, "HSE06+rVV10": 5.0, "rev-vdW-DF2": 3.0, "RPBE": 3.0}, "about_the_moments": "On the finer k-mesh r²SCAN+rVV10 gives the cell 3.0 μB, so these moments, and the splitting of any levels, come partly from the coarser one.", "highest_filled_and_lowest_empty_level_from_the_upper_vacuum_eV": {"r²SCAN+rVV10": [-5.41, -5.12], "HSE06+rVV10": [-5.72, -4.93]}, "energy_of_bending_the_sheet_alone_eV": 1.27}, "path": {"about": "From above to below, in r²SCAN+rVV10, without the finer mesh. Energies count from the landing from above, and the images' include the smearing's entropy.", "steps": [{"minimum_eV": 0.0, "height_A": 0.69, "nearest_neighbours_A": {"Se": [2.47, 2.47, 2.48, 2.79], "Mo": [3.02, 3.02, 3.2, 3.21]}}, {"hop": "climbed", "top_eV": 0.06, "images_height_A": [0.69, 0.15, -0.08, -0.58, -0.69], "images_eV": [0.0, -0.34, -0.64, 0.06, 0.0], "images_cell_moment_muB": [5.0, 1.0, 1.0, 5.0, 5.0], "its_dips_relaxed": [{"minimum_eV": -0.92, "height_A": -0.0, "nearest_neighbours_A": {"Se": [2.51, 2.51, 2.63, 2.63], "Mo": [2.62, 2.63, 3.12, 3.13]}}]}, {"minimum_eV": 0.0, "height_A": -0.69, "nearest_neighbours_A": {"Se": [2.47, 2.47, 2.48, 2.79], "Mo": [3.02, 3.02, 3.2, 3.21]}}], "crosses_this_far_from_the_axis_A": 0.9, "higher_paths_tops_eV": [0.29]}, "structures": {"about": "Cartesian positions in Å, from r²SCAN+rVV10, of the guest and of 24 of the sheet's atoms about its way.", "cell": [[14.866, 8.583, 0.0], [-14.866, 8.583, 0.0], [0.0, 0.0, 17.0]], "empty": ["Mo 3.23 -0.29 0.00", "Se 4.89 -0.98 1.68", "Se 4.89 -0.98 -1.68", "Se -2.96 1.71 1.56", "Se -2.96 1.71 -1.56", "Mo -1.33 2.95 0.00", "Se -1.60 4.72 1.68", "Se -1.60 4.72 -1.68", "Mo 1.36 2.97 0.00", "Se 2.98 1.72 1.58", "Se 2.98 1.72 -1.58", "Se 1.60 4.74 1.69", "Se 1.60 4.74 -1.69", "Mo -1.89 -2.66 0.00", "Se 0.00 -3.44 1.58", "Se 0.00 -3.44 -1.58", "Mo 1.86 -2.65 0.00", "Se 3.29 -3.75 1.69", "Se 3.29 -3.75 -1.68", "Se -3.30 -3.76 1.69", "Se -3.30 -3.76 -1.69", "Se -4.89 -0.98 1.68", "Se -4.89 -0.98 -1.68", "Mo -3.22 -0.32 0.00"], "landing_from_above": ["V -0.42 0.24 0.75", "Mo 3.15 -0.45 0.15", "Se 4.90 -0.97 1.77", "Se 4.82 -0.99 -1.64", "Se -2.75 1.59 1.48", "Se -1.33 0.77 -1.49", "Mo -1.28 3.01 -0.11", "Se -1.59 4.72 1.67", "Se -1.63 4.75 -1.79", "Mo 1.12 2.97 0.08", "Se 1.69 1.07 1.72", "Se 2.96 1.72 -1.32", "Se 1.58 4.74 1.68", "Se 1.57 4.68 -1.71", "Mo -2.01 -2.46 0.08", "Se -0.08 -2.01 1.72", "Se -0.01 -3.42 -1.32", "Mo 1.97 -2.50 0.15", "Se 3.29 -3.76 1.77", "Se 3.27 -3.68 -1.64", "Se -3.32 -3.74 1.68", "Se -3.27 -3.69 -1.71", "Se -4.88 -0.99 1.67", "Se -4.92 -0.96 -1.79", "Mo -3.24 -0.40 -0.11"], "deepest_minimum": ["V 0.00 -1.09 -0.01", "Mo 3.08 -0.55 0.10", "Se 4.84 -0.97 1.72", "Se 4.80 -0.97 -1.66", "Se -2.97 1.73 1.21", "Se -1.18 0.72 -1.29", "Mo -1.19 3.09 -0.11", "Se -1.58 4.75 1.69", "Se -1.59 4.83 -1.74", "Mo 1.21 3.09 0.12", "Se 1.17 0.72 1.28", "Se 2.97 1.73 -1.22", "Se 1.59 4.84 1.74", "Se 1.58 4.76 -1.69", "Mo -2.04 -2.74 0.05", "Se 0.03 -3.18 1.58", "Se -0.03 -3.19 -1.59", "Mo 2.04 -2.74 -0.05", "Se 3.38 -3.79 1.72", "Se 3.42 -3.79 -1.78", "Se -3.42 -3.79 1.77", "Se -3.38 -3.79 -1.72", "Se -4.81 -0.97 1.66", "Se -4.84 -0.97 -1.72", "Mo -3.08 -0.55 -0.11"], "top_of_the_path": ["V 0.11 0.07 -0.67", "Mo 3.18 -0.41 0.11", "Se 4.89 -0.95 1.77", "Se 4.86 -0.98 -1.66", "Se -2.97 1.73 1.36", "Se -1.82 1.11 -1.76", "Mo -1.17 2.97 -0.08", "Se -1.57 4.68 1.71", "Se -1.59 4.74 -1.69", "Mo 1.23 2.96 0.11", "Se 1.20 0.69 1.44", "Se 2.87 1.66 -1.40", "Se 1.62 4.71 1.77", "Se 1.58 4.70 -1.66", "Mo -1.94 -2.50 -0.12", "Se 0.01 -3.44 1.36", "Se 0.05 -2.13 -1.76", "Mo 1.98 -2.50 -0.08", "Se 3.27 -3.70 1.71", "Se 3.31 -3.75 -1.69", "Se -3.25 -3.68 1.65", "Se -3.27 -3.75 -1.74", "Se -4.82 -0.98 1.65", "Se -4.88 -0.96 -1.74", "Mo -3.14 -0.43 -0.12"]}, "notes_on_the_results": {"doubts": ["The top is a crossing of two electronic states, and not a smooth saddle. Other functionals would put that crossing elsewhere, so their single points there are probably too low."]}, "run_times": ["relaxation with r²SCAN+rVV10 in our DFT code (3 atoms): 7 s on 8 vCPUs (AMD EPYC).", "starting structures, relaxed by the learned potential PET-MAD-S 1.6 (74 atoms): 54 s on 4 vCPUs (AMD EPYC).", "r²SCAN+rVV10 relaxations in our DFT code, with searches for lower electronic states, 36 runs (74 to 75 atoms): 700 to 5,383 s each on 16 vCPUs (AMD EPYC, AMD EPYC 9755, Intel Xeon, Intel Xeon 6975P-C).", "a search for resting places and paths, by the learned potential PET-MAD-S 1.6 (75 atoms): 1,283 s on 8 vCPUs (AMD EPYC).", "r²SCAN+rVV10 climbing elastic band in our DFT code, with a search for lower electronic states at its top, 7 runs (75 atoms): 2,352 to 6,281 s each on 16 vCPUs (AMD EPYC, AMD EPYC 9755, Intel Xeon).", "single points in our DFT code, with searches for lower electronic states, by r²SCAN+rVV10, rev-vdW-DF2, RPBE, 5 runs (1 to 75 atoms): 73 to 2,067 s each on 16 vCPUs (AMD EPYC, AMD EPYC 9755, Intel Xeon).", "HSE06+rVV10 single point in our DFT code, started from r²SCAN+rVV10's, with searches for lower electronic states, 4 runs (74 to 75 atoms): 132 to 257 s each on one H100.", "single points in our DFT code, with searches for lower electronic states, by r²SCAN+rVV10 (74 atoms): 1,062 s on 16 vCPUs (AMD EPYC 9755).", "HSE06+rVV10 single point in our DFT code, started from r²SCAN+rVV10's, with searches for lower electronic states (1 atoms): 24 s on one H200.", "r²SCAN+rVV10 relaxation of the solid metal in our DFT code (1 atoms): 11 s on 8 vCPUs (AMD EPYC)."]}